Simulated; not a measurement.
{"formula": "Ca3RhAg", "space_group": "Fmmm", "property": "relaxed structure and formation energy", "method": {"name": "r²SCAN", "program": "dft", "known_error": "On alloys and other crystals with few anions or none in our tests, it missed measured formation enthalpies by 0.05 eV per atom and volumes by 1.5% on average. Its competing phases and elements may have used any of our builds. Put on one zero, their energies agreed within 0.13 meV per atom in nine of ten, but about one magnetic run in fifty ended in another state."}, "notes": ["A learned potential took the relaxation's first steps, and DFT finished it. No distortion of lower symmetry was looked for, except any that an order of spins or orbitals brings, so the crystal may be unstable against one.", "The hull is built from a list of measured and predicted phases of these elements, in the same method. Most of those were relaxed by a learned potential and then loosely by DFT, which in a few left the potential's cell as it was.", "In our tests the cohesive energies of 22 transition metals missed by 0.4 eV per atom on average, and a compound carries its elements' errors in proportion.", "The states at the Fermi level are averaged over about 0.1 eV.", "A label such as Ca1 counts that element's sites, in the structure's order.", "The formation energy is relative to fcc Ca, fcc Rh and fcc Ag.", "Our list of phases has no other structure of this formula, so none was compared."], "structure": {"cell": {"a": 6.478, "b": 9.93, "c": 16.067}, "sites": [["Ca", "8i", 0, 0, 0.1948], ["Ca", "16m", 0, 0.1846, 0.3911], ["Rh", "8f", 0.25, 0.25, 0.25], ["Ag", "8g", 0.2056, 0, 0]], "relaxed_in": "r²SCAN", "before_relaxation": {"source": "a calculated one from the Alexandria database", "space_group": "Fmmm", "cell": {"a": 6.542, "b": 9.968, "c": 16.112}, "sites": [["Ca", "8i", 0, 0, 0.1951], ["Ca", "16m", 0, 0.1845, 0.391], ["Rh", "8f", 0.25, 0.25, 0.25], ["Ag", "8g", 0.2075, 0, 0]]}}, "values": {"formation_energy_eV_per_atom": -0.312, "energy_above_hull_meV_per_atom": 26, "cohesive_energy_eV_per_atom": 3.22, "band_gap_eV": 0.0, "states_at_fermi_level_per_eV_per_atom": 0.48, "unenhanced_sommerfeld_coefficient_mJ_per_K2_per_mol_of_atoms": 1.14, "density_g_per_cm3": 4.25, "volume_Å3_per_atom": 25.84, "magnetic_order": "none", "dimensions_of_bonding": 3, "is_polar": false, "nearest_neighbours_Å": {"Ag–Ag": 2.66, "Ca–Rh": 2.86}, "neighbours": {"Ca1": "4 Rh at 3.09 Å, 2 Ag at 3.40 Å and 6 Ca (2 at 3.42, 2 at 3.65 and 2 at 3.69 Å)", "Ca2": "2 Rh at 2.86 Å (69° apart), 2 Ag at 3.17 Å and 6 Ca at 3.42 to 3.67 Å", "Rh": "8 Ca (4 at 2.86 and 4 at 3.09 Å) and 2 Rh at 3.24 Å", "Ag": "1 Ag at 2.66 Å and 6 Ca (4 at 3.17 and 2 at 3.40 Å)"}, "lowest_mixture_of_other_formulas": [{"formula": "Ca5Rh2Ag", "space_group": "I4/mcm", "share_of_atoms": 0.8, "formation_energy_eV_per_atom": -0.346, "structure_is_by_analogy": true}, {"formula": "CaAg", "space_group": "Cmcm", "share_of_atoms": 0.2, "formation_energy_eV_per_atom": -0.306, "structure_is_from": "the Materials Project"}], "energy_above_that_mixture_meV_per_atom": 26}, "notes_on_the_results": {"notes": ["No lower state came from starting with parallel spins."]}, "run_times": {"relaxation_and_ground_state": ["The learned potential PET-MAD, first guess at the structure, which DFT may not use (10 atoms): 20 s on 4 vCPUs (Intel Xeon).", "r²SCAN single point, 5 runs (10 atoms): from 9 s (135 k-points, light settings) to 18 s (135 k-points, spin-polarised, light settings) on 4 vCPUs (AMD EPYC), summing to 73 s.", "r²SCAN relaxation (10 atoms, 189 k-points, 4 steps): 12 s on 16 vCPUs (AMD EPYC).", "r²SCAN single point with band energies (10 atoms, 192 k-points, bands at 147 k-points): 20 s on 16 vCPUs (AMD EPYC).", "Together these used 15 vCPU-minutes."]}}